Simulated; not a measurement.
{"formula": "YAg2BiS4", "space_group": "P2/m", "property": "lattice thermal conductivity", "of": {"temperature_K": 300}, "method": {"name": "harmonic phonons by finite displacements in r²SCAN", "program": "Our DFT code for the forces and phonopy 4.13 for the interpolation, with our own scripts for the force constants and sums", "known_error": "In our tests of r²SCAN, 11 of 136 crystals with a measured structure had an imaginary mode, and in 7 crystals whose lowest mode was at 20i to 73i cm⁻¹, VASP's lay within 9 cm⁻¹ of it."}, "notes": ["Wavevectors q are in the reciprocal axes of the conventional cell.", "The vibrations are calculated without spin–orbit coupling, which can shift them with such heavy atoms.", "The remaining notes are on the crystal's structure and ground state.", "r²SCAN puts Cu's and Ag's filled d levels too high, so such a compound's gap is typically 0.6 to 1.1 eV too narrow, and can close.", "With spin–orbit coupling a gap in r²SCAN is usually too narrow, so it needn't be nearer the real one than the gap without."], "values": {"conductivity_W_per_m_K": null}, "structure": {"cell": {"a": 6.665, "b": 4.013, "c": 6.997, "beta": 110.72}, "sites": [["Ag", "1a", 0, 0, 0], ["Ag", "1f", 0, 0.5, 0.5], ["Y", "1e", 0.5, 0.5, 0], ["Bi", "1g", 0.5, 0, 0.5], ["S", "2m", 0.2561, 0, 0.756], ["S", "2n", 0.2485, 0.5, 0.2413]], "relaxed_in": "r²SCAN", "starting_structure": "a calculated one from the Alexandria database"}, "ground_state": {"method": "r²SCAN", "program": "our DFT code", "energy_above_hull_meV_per_atom": 26, "magnetic_order": "none"}, "notes_on_the_results": {"notes": ["No conductivity was calculated, since the Boltzmann equation needs every phonon to be real.", "There are imaginary modes at 1 of the 12 wavevectors that were calculated. The lowest calculated mode is 19i cm⁻¹ at q = (1/2, 0, 0). It has 64% of its kinetic energy on S and 32% on Y, and moves the atoms mostly along b. S moves furthest. So the crystal would probably distort at 0 K, unless zero-point motion prevents it. Heat can make such a structure stable, which harmonic phonons can't show."]}, "run_times": {"this_property": ["Our DFT code, r²SCAN single point, 25 runs (8 atoms, 128 k-points): 12 to 22 s each on 4 vCPUs (AMD EPYC), summing to 8.0 min.", "Our DFT code, r²SCAN single point, 78 runs: from 9 s (16 atoms, 64 k-points) to 43 s (32 atoms, 32 k-points) on 16 vCPUs, summing to 22 min.", "Our DFT code, r²SCAN DFPT permittivity and Born charges with their ground state (8 atoms, 96 k-points, 462-point k-mesh for the density and further k-points of its own for the field's response): 68 s on 16 vCPUs (AMD EPYC).", "phonopy, phonon spectrum and thermal properties from given force constants (8 atoms): 2 s on 4 vCPUs (AMD EPYC).", "phonopy, phonon density of states from given force constants (8 atoms): 2 s on 4 vCPUs (AMD EPYC).", "Together these used 6.8 vCPU-hours."]}}